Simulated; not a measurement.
{"formula": "C3H6N7NaO2", "space_group": "C2/c", "property": "surface energy and band edges", "of": {"face": "(1 1 -1)", "terminations": ["H (out of HO), with 2 N at 0.27 Å, C (out of CO) at 0.85 Å, CHN2 (out of CH3N2) at 1.34 Å and N at 1.54 Å beneath it as cut", "2 H (out of CH3N2), with O (out of CO) at 0.49 Å, N at 0.60 Å, NaN at 0.86 Å, O (out of HO) at 1.31 Å, H3N2 at 1.48 Å, C2H2 at 1.98 Å, CHN2 at 2.35 Å, NO at 2.57 Å, Na at 2.80 Å, NO at 3.03 Å, CHN2 at 3.25 Å, C2H2 at 3.62 Å, H3N2 at 4.12 Å, HO at 4.29 Å, 2 N at 4.57 Å, NaN at 4.74 Å, N at 5.00 Å, CO at 5.13 Å, CH3N2 at 5.63 Å and N at 5.85 Å beneath it as cut"]}, "method": {"name": "r²SCAN+rVV10 on a slab", "program": "dft"}, "notes": ["The cut isn't flat, but goes round some atoms.", "The cut breaks 2.0 Na–O (2.36 Å) and 1.0 Na–N (2.61 Å) bonds per nm², besides 6.1 H···N (1.79 to 1.95 Å) hydrogen bonds, for the two new faces together.", "The slab's two sides differ, so its energy and stress are their means, and any pair of numbers is in the order of the terminations.", "The slab is bare and stoichiometric. A learned potential (PET-OMat) chose its cut.", "The remaining notes are on the crystal's structure and ground state.", "The gap in r²SCAN+rVV10 is typically 20 to 30% too narrow, by our tests."], "caution": "Some of these results are doubtful; see the notes after them.", "values": {"mean_surface_energy_J_per_m2": null, "ionisation_energy_eV": null, "electron_affinity_eV": null}, "structure": {"cell": {"a": 12.855, "b": 10.727, "c": 12.511, "beta": 119.43}, "sites": [["Na", "4a", 0, 0, 0], ["Na", "4e", 0, 0.0069, 0.25], ["C", "8f", 0.0028, 0.4866, 0.8769], ["C", "8f", 0.1714, 0.3464, 0.7103], ["C", "8f", 0.2117, 0.4558, 0.2291], ["O", "8f", 0.0827, 0.1407, 0.4215], ["O", "8f", 0.0818, 0.1356, 0.9116], ["N", "8f", 0.0509, 0.4002, 0.4018], ["N", "8f", 0.0837, 0.3962, 0.9149], ["N", "8f", 0.1191, 0.4617, 0.6832], ["N", "8f", 0.1687, 0.4226, 0.4585], ["N", "8f", 0.1877, 0.4572, 0.966], ["N", "8f", 0.1868, 0.0164, 0.2194], ["N", "8f", 0.2129, 0.1429, 0.2315], ["H", "8f", 0.0542, 0.2269, 0.4045], ["H", "8f", 0.0831, 0.227, 0.9147], ["H", "8f", 0.1205, 0.2609, 0.6853], ["H", "8f", 0.1663, 0.1102, 0.9583], ["H", "8f", 0.1696, 0.1457, 0.4609], ["H", "8f", 0.1976, 0.356, 0.2215]], "relaxed_in": "r²SCAN+rVV10", "starting_structure": "a measured one from the Crystallography Open Database", "slab": {"atoms": 228, "thickness_A": 23.0, "surface_cell": {"a": 8.37, "b": 12.15, "gamma": 105.4}}}, "ground_state": {"method": "r²SCAN+rVV10", "program": "dft", "energy_above_hull_meV_per_atom": 222, "magnetic_order": "none"}, "notes_on_the_results": {"notes": ["As cut, the slab has an electric field inside, from a polar cut or from charge that passes between its sides, and it wasn't relaxed. Another termination of this face needn't have one. Such a field tilts a slab's levels, and makes its energy depend on its thickness. So its figures are unreliable, and none is given as a value."], "on_the_method": {"known_error": "None applies, since it gives no value."}}, "run_times": {"this_property": ["The learned potential PET-OMat, first guess at the structure, which DFT may not use (76 atoms): 35 s on 4 vCPUs (Intel Xeon).", "The learned potential PET-OMat, screening and relaxations of candidate slabs, 9 runs: from 7 s (at most 128 atoms) to 17 min (at most 200 atoms, 7 faces) on 16 vCPUs, summing to 60 min.", "r²SCAN+rVV10 single point, 29 runs: from 14 s (76 atoms, 30 k-points) to 9.9 min (228 atoms, 35 k-points, cell with vacuum) on 16 vCPUs, summing to 57 min.", "r²SCAN+rVV10 relaxation in a fixed cell, 7 runs (cell with vacuum): from 81 s (152 atoms, 2 k-points, 14 steps) to 6.1 min (152 atoms, 4 k-points, 43 steps) on 16 vCPUs (AMD EPYC), summing to 18 min.", "r²SCAN+rVV10 single point with band energies, 5 runs: from 5 s (76 atoms, 9 k-points, bands at 1 k-point) to 4.0 min (228 atoms, 6 k-points, bands at 17 k-points, cell with vacuum) on 16 vCPUs, summing to 10 min.", "HSE06 single point with band energies (76 atoms, 9 k-points, bands at 1 k-point): 23 s on 16 vCPUs (AMD EPYC).", "HSE06 single point, 3 runs (152 atoms, 2 k-points, cell with vacuum): 94 s to 2.0 min each on 16 vCPUs (AMD EPYC), summing to 5.2 min.", "Together these used 40 vCPU-hours.", "These runs were for 9 cuts of its faces together."]}}